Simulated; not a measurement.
{"formula": "Y12Co5Al", "space_group": "Immm", "property": "Bader charges", "method": {"name": "r²SCAN, with Bader's analysis of the density", "program": "our DFT code", "known_error": "In our tests on over 100 crystals, our DFT code's and VASP's mean charges of an element differed by 0.01 e in the median, and by about 0.3 e at most, in perchlorates, where our DFT code's match a calculation with all the electrons."}, "notes": ["Sites are numbered by element in the order of the structure's list, and are given only where an element's atoms differ by 0.05 e or more.", "A Bader charge is not an oxidation state: in a salt it's usually smaller, and in an alloy it also counts how the atoms share the space.", "Our own script averages the atoms' charges, and gives any maximum of the density on a bond between two like atoms of a non-metal or metalloid to those atoms.", "Electrons between the atoms, as in an electride, count as an atom's unless the density has a maximum there.", "The remaining notes are on the crystal's structure and ground state.", "r²SCAN can give a metal moments that are too large, or that the real one lacks, and can choose the wrong order."], "caution": "Some of these results are doubtful; see the notes after them.", "values": {"mean_charges_e": {"Y": null, "Co": -2.03, "Al": -2.44}, "charges_of_unlike_sites_e": {"Co1": -2.49, "Co2": -1.91, "Co3": -1.94}, "mean_basin_volumes_Å3": {"Y": 20.6, "Co": 28.1, "Al": 44.2}, "electrons_outside_the_atoms_per_formula_unit": null}, "structure": {"cell": {"a": 9.521, "b": 9.422, "c": 9.897}, "sites": [["Y", "8l", 0, 0.2994, 0.3172], ["Y", "8m", 0.195, 0, 0.2172], ["Y", "8n", 0.1833, 0.2872, 0], ["Co", "2a", 0, 0, 0], ["Co", "4e", 0.3819, 0, 0], ["Co", "4j", 0.5, 0, 0.3912], ["Al", "2c", 0.5, 0.5, 0]], "relaxed_in": "r²SCAN", "starting_structure": "a calculated one from the Alexandria database"}, "ground_state": {"method": "r²SCAN", "program": "our DFT code", "energy_above_hull_meV_per_atom": 0, "magnetic_order": "antiferromagnetic"}, "notes_on_the_results": {"notes": ["The density has maxima away from the nuclei, whose 1.28 electrons per formula unit belong to no atom.", "Some are so faint that a small change of the density could remove them. Y has +1.16 e with them and about +1.05 without, so its charge is not settled.", "The basins leave out 3% of the cell, where the density is under 0.001 electrons per bohr³ or belongs to no atom."]}, "run_times": {"this_property": ["Our DFT code, r²SCAN single point with Bader charges (36 atoms, 108 k-points, spin-polarised): 6.6 min on 16 vCPUs (AMD EPYC)."]}}